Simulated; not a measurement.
{"formula": "KH3PO3F", "space_group": "P2_1/c", "property": "Seebeck coefficient against doping and temperature", "of": {"carriers": "holes"}, "method": {"name": "Boltzmann equation at a constant relaxation time, on r²SCAN's bands with spin–orbit coupling", "program": "The DFT code and BoltzTraP2 26.3.1", "known_error": "In our only tests with gaps over 1 eV in r²SCAN, on three oxides and TiCoSb, whose gaps reach 2.2 eV, it fell short of all 14 measured coefficients, typically by a third. Our checks add no k-points between the lines that a note describes, so a value can occasionally be off by several times what they show, above all where many bands cross near an edge, as in a supercell."}, "notes": ["Each mass is that of one parabolic band with as many holes and the same conductivity or Seebeck coefficient.", "The values without an axis are for grains of all orientations side by side. In so low a symmetry the axes are the conductivity's principal ones, which are found anew at each doping and temperature.", "While one sign of carrier conducts, the coefficient depends on how the relaxation time changes with energy, and not on its length. The second set of values has scattering in proportion to the density of states, which in doped crystals missed measurements by more, nearly always falling short, and sometimes had the wrong sign.", "The highest power factor is sought among the dopings of 10¹⁷ to 10²¹ per cm³ that give the coefficient the carriers' own sign, and leave the Fermi level within 0.5 eV of the gap.", "Doping only moves the Fermi level in the static crystal's bands, which is crude at 10²¹ per cm³. Phonon drag and polarons are left out, and whether the crystal can be so doped or so heated isn't calculated.", "The remaining notes are on the crystal's structure and ground state.", "The gap in r²SCAN is typically 20 to 30% too narrow, by our tests."], "caution": "Some of these results are doubtful; see the notes after them.", "values": {"net_doping_per_cm3": [1e+18, 1e+19, 1e+20, 1e+21], "seebeck_coefficient_microvolt_per_K": {"300 K": [745, 546, 348, 147], "600 K": [772, 573, 374, 169], "900 K": [790, 592, 393, 190]}, "seebeck_coefficient_with_scattering_by_density_of_states_microvolt_per_K": {"300 K": [710, 511, 313, 113], "600 K": [754, 556, 356, 152], "900 K": [778, 579, 380, 178]}, "seebeck_coefficient_by_axis_microvolt_per_K": {"best conducting": {"300 K": [753, 554, 356, 155], "600 K": [776, 578, 378, 173], "900 K": [790, 591, 392, 188]}, "second": {"300 K": [null, null, null, null], "600 K": [null, null, null, null], "900 K": [null, null, null, null]}, "third": {"300 K": [746, 548, 349, 145], "600 K": [771, 572, 373, 168], "900 K": [792, 594, 395, 192]}}, "conductivity_over_relaxation_time_1e18_per_ohm_m_s": {"300 K": [0.0015, 0.015, 0.15, 1.3], "600 K": [0.00075, 0.0075, 0.074, 0.64], "900 K": [0.00049, 0.0049, 0.048, 0.43]}, "conductivity_over_relaxation_time_by_axis_1e18_per_ohm_m_s": {"best conducting": {"300 K": [0.002, 0.02, 0.2, 1.7], "600 K": [0.001, 0.01, 0.1, 0.92], "900 K": [0.00069, 0.0069, 0.069, 0.61]}, "second": {"300 K": [null, null, null, null], "600 K": [null, null, null, null], "900 K": [null, null, null, null]}, "third": {"300 K": [0.0011, 0.011, 0.11, 0.94], "600 K": [0.00056, 0.0056, 0.055, 0.48], "900 K": [0.00037, 0.0037, 0.036, 0.32]}}, "fermi_level_below_the_valence_band_top_eV": {"300 K": [-0.18, -0.12, -0.06, 0.01], "600 K": [-0.41, -0.29, -0.17, -0.04], "900 K": [-0.64, -0.47, -0.29, -0.1]}, "conductivity_mass_in_electron_masses": {"300 K": [19, 19, 19, 22], "600 K": [38, 38, 38, 44], "900 K": [57, 57, 58, 65]}, "seebeck_mass_in_electron_masses": {"300 K": [7.0, 7.0, 6.9, 5.9], "600 K": [4.3, 4.3, 4.3, 3.6], "900 K": [3.3, 3.3, 3.3, 2.9]}, "highest_power_factor_over_relaxation_time_1e10_W_per_m_K2_s": {"300 K": 3.0, "600 K": 1.9, "900 K": 1.6}, "doping_at_that_power_factor_per_cm3": {"300 K": 6e+20, "600 K": 7e+20, "900 K": 9e+20}, "seebeck_coefficient_at_that_power_factor_microvolt_per_K": {"300 K": 195, "600 K": 205, "900 K": 204}, "gap_of_these_bands_eV": 7.4}, "structure": {"cell": {"a": 6.489, "b": 10.817, "c": 7.768, "beta": 125.33}, "sites": [["K", "4e", 0.059, 0.1833, 0.4492], ["H", "4e", 0.2781, 0.0343, 0.8741], ["H", "4e", 0.2844, 0.5586, 0.7334], ["H", "4e", 0.418, 0.7197, 0.0548], ["P", "4e", 0.3968, 0.0425, 0.2062], ["O", "4e", 0.2241, 0.0713, 0.9623], ["O", "4e", 0.337, 0.5095, 0.2177], ["O", "4e", 0.3709, 0.1526, 0.3142], ["F", "4e", 0.255, 0.7303, 0.4569]], "relaxed_in": "r²SCAN", "starting_structure": "a measured one from the Crystallography Open Database"}, "ground_state": {"method": "r²SCAN", "program": "dft", "energy_above_hull_meV_per_atom": 14, "magnetic_order": "none"}, "notes_on_the_results": {"notes": ["The holes are so heavy that they may hop rather than move in bands, which the calculation assumes.", "The bands have a gap of 7.40 eV, against a gap of 7.40 eV without spin–orbit coupling.", "Within 0.3 eV of their top, the valence bands have maxima at Γ (one valley) and at the zone-boundary point k = (0, 0.5, 0) (one valley, 0.03 eV lower). Here k is in the reciprocal axes of the conventional cell. Valleys with a barrier of under 15 meV between them count as one. Where two bands cross, the interpolation can make the crossing look like a valley.", "The sums count the calculated bands' states within 1.2 eV of the band edges, with BoltzTraP2's limit on the Fermi function's argument (fd._FD_XMAX) set to 60. For the second set, our script finds the mean squared velocity at each energy in bins of 0.005 meV, on up to eight randomly shifted k-meshes.", "BoltzTraP2 interpolated the bands from 512 k-points that symmetry leaves distinct, and misses further points near the edges by about 1 meV. The crystal's lattice planes lie up to 10.8 Å apart, so each k-point near a band edge was put on a line of 12 across the zone, at right angles to those planes. As a check, the sums were repeated with lines of half as many, and with a Fourier series that is smoother from one line to the next, each time with other random shifts. That changes the given tables of Seebeck coefficients and conductivities by 2% or less, with a coefficient's size taken as at least 86 μV/K and at most 500. Any that it changes by over 5%, or doesn't give, is null, as is an axis's coefficient wherever its conductivity is. So is any mass or power factor that rests on one, or itself changes by over 10%, or whose best doping isn't settled."]}, "run_times": {"this_property": ["r²SCAN+SOC single point with band energies, 3 runs (36 atoms, 24 k-points): from 55 s (bands at 36 k-points) to 2.2 min (bands at 122 k-points) on 16 vCPUs (Intel Xeon), summing to 4.0 min.", "r²SCAN+SOC single point with band energies, 2 runs (36 atoms, 24 k-points): 2.5 min (bands at 173 k-points) and 3.2 min (bands at 172 k-points) on 16 vCPUs (Intel Xeon).", "BoltzTraP2, band interpolation and Boltzmann transport, 3 runs (36 atoms, 24 bands): from 24 s (359 irreducible k-points) to 26 s (512 irreducible k-points) on 4 vCPUs (AMD EPYC), summing to 75 s.", "BoltzTraP2, band interpolation and search for valleys (36 atoms, 24 bands, 173 irreducible k-points): 2 s on 4 vCPUs (Intel Xeon).", "Together these used 2.7 vCPU-hours."]}}